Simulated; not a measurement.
{"property": "capture of carriers at a defect's level", "host": "α-Al₂O₃", "formula": "Al2O3", "space_group": "R-3c", "defect": "an interstitial Ir", "symbol": "Ir_i", "level": "(+3/+2)", "method": "Every value is calculated by DFT, and not measured, in our plane-wave PAW DFT code. Each is under its method's name: the screened hybrid HSE06; DD-r²SCAN, which is r²SCAN with a share of 1/ε∞ = 0.322 of unscreened exact exchange; the middle-range hybrid HISS; or plain r²SCAN, whose gap is too narrow. The cell has 190 sites, on r²SCAN's lattice, with one mean-value k-point and smooth cutoffs centred on 510 eV (HSE06 and HISS) and 570 eV (DD-r²SCAN and r²SCAN). Each charge's start came from a search of many sites, shapes and spins in r²SCAN and HSE06. HSE06 relaxed those starts. To find two states that a downhill path joins, one charge's structure is then given the other charge and relaxed. Each method relaxed both states at those spins, and followed each along the line through the minima, with closed shells kept unpolarised. Lower electronic states were searched for at both minima's structures, and not at the other points. The points take a looser SCF tolerance than the default, which moved a test's energy by under 0.2 meV. Where the carrier leaves its orbital on the defect, the difference of the two curves is extended as a straight line. Levels have Kumagai and Oba's correction (Phys. Rev. B 89, 195205), and count from that method's own band edges. The ions beyond the cell are added, as a second vibration that a point charge displaces, to the relaxation energies, Huang–Rhys factors, light, barriers and cross-sections. Cross-sections follow Alkauskas, Yan and Van de Walle (Phys. Rev. B 90, 075202), on each method's anharmonic curves. All take HSE06's electron–phonon coupling with the bands within 26 meV of the edge, uncorrected for the cell's charge, and a point charge's Sommerfeld factor at HSE06's harmonic mean mass. That analysis is by our own code. There is no spin–orbit coupling, dispersion term, vibrational entropy or narrowing of the gap by vibrations.", "lab_check": {"result": "This kind missed most of the marks that were set before it was compared with measurements. Only its levels passed. The figures are HSE06's, mostly for Si, Ge and GaN, and no gate oxide or silicon nitride was checked.", "levels": "Passed in HSE06 and DD-r²SCAN, and missed in the other two. 55 of 57 were found, and missed by 0.13 eV on average (10% of the gap), and by up to 0.67. DD-r²SCAN's missed by 0.13, HISS's by 0.18 and r²SCAN's by 0.28. Differences within a host missed by 0.14 eV, which is 90% of their mean size, though those over 0.2 eV had the right sign in 93% of pairs. The only three in oxides (Ga₂O₃ and ZnO) were all about 0.4 eV too shallow (34 to 71% of their depth). HSE06's gaps of GaN and AlN are 8% too narrow, and the other hybrids' 5 to 16% too wide. Oxides' gaps may be further off.", "relaxation_energies": "Missed. 20 were too large by 0.17 eV on average (53% of the measured mean), as an offset and not a factor, and the other hybrids' were larger still. In GaN about 0.07 eV of that comes from how the measured ones are defined. Changes within a host were good to 28%, and those over 0.1 eV had the right sign in 96% of pairs. Ten phonon energies were 37% too low, largely as they leave out the ions beyond the cell.", "light": "Missed. All 16 energies were too low, by 0.45 eV on average (17%; DD-r²SCAN's missed by 12% and HISS's by 11%) and by up to 1.3 in ZnO, though changes over 0.2 eV within a host all had the right sign. Ten widths in GaN were within 11% on average, but their order was unreliable.", "cross_sections": "Missed badly. 30 of 44 got a value. The 16 that release under three times their relaxation energy were off by a median factor of 10, and by up to 10⁵. The other 14 were off by a median factor of about 6,000, and by up to 10¹⁰ or more, nearly all too low, as were all 7 at attractive centres.", "barriers": "Missed. The cross-sections' own had a value for only 11, which missed by 0.02 eV on average, or as much as their size. Of the 16 classical barriers on the curves, 8 were under 0.1 eV, and the rest were 0.12 to 2.3 eV. So a high barrier or a small cross-section here doesn't show that the real capture is slow."}, "known_error": "A random sample, of 69 levels of 25 defects, was repeated in HSE06 in a cell about twice as large, at one k-point. In gaps over 2 eV the levels moved by 0.3% of the gap on average, the relaxation energies by 1.5% of their mean and the barriers by 5% of theirs. In narrower gaps those were 1.3%, 7% and 27%, the last mostly in a few cases. Cross-sections typically moved under twofold, but at worst by over 10⁵ (in Ge). By the later, fuller set of those repeats, about one in nine distances between the minima, and one in seven Huang–Rhys factors, moved by 10% or more. Searching 26 crossings in all coordinates changed their barriers by about 20% of their mean, and lowered 5 by over 0.1 eV. In a small cell, VASP's HSE06 repeated 172 sums of the two relaxation energies to 0.3% of their mean in the wider gaps, and to 0.5% in the narrower. In one more it ended in another electronic state, and was 55% higher. A barrier that rests on an extended curve is rough. Searching 47 defects again, with three times the random moves, found a state that was over 0.1 eV lower at 5 of their 154 stable charges (3%), all in oxides.", "definitions": "Q is the mass-weighted distance along the straight line from the higher charge's minimum (x = 0) to the lower's (x = 1). A charge's relaxation energy is its energy at the other's structure above its own minimum. Its phonon energy is from the cell's curvature along Q about that minimum, and its Huang–Rhys factor counts the phonons in its relaxation. A barrier on the curves is the least classical energy at which the two states meet, with the carrier at its band's edge. Tunnelling or a crossing off the line can make a real activation energy far lower, and a repulsive centre's field adds to it. Marcus's is (released − λ)²/4λ, for the mean relaxation energy λ, where the two are within twofold. A capture is inverted if it releases more than the final charge's relaxation energy. Light's energies are vertical ones, between the level and that band's edge. They're given where they lie in the gap and both charges keep the carrier on the defect, and don't show that it glows. A width is at half height, for a Gaussian. It takes one vibration along the line for all those in the cell, and so is narrower than they would give wherever soft and stiff ones both take part. A cross-section is for direct capture by many phonons alone, into one final structure, and is the coefficient over √(3kT/m), with the density-of-states mass. It leaves out capture through excited or hydrogen-like states, other vibrations, Auger capture and light, so a real one can be far larger. The carrier is taken to be in its band, though many oxides trap holes by themselves. A host's atom between the sites, with an empty site beside it, has sometimes just swung aside by about 1 Å, with its bonds whole. A small v is a vacancy.", "notes_with_values_in_HSE06_unless_they_name_another_method": ["Some of these results are doubtful; see the notes after them."], "band_gap_eV": {"HSE06": 8.11, "DD-r²SCAN": 10.15, "HISS": 9.45, "r²SCAN": 7.15}, "level_above_valence_band_eV": {"HSE06": 4.15, "DD-r²SCAN": 5.12, "HISS": 4.83, "r²SCAN": 3.32}, "distance_between_the_minima_u½Å": {"HSE06": 1.83, "DD-r²SCAN": 1.85, "HISS": 1.83, "r²SCAN": 1.84}, "longest_move_of_an_atom_Å": {"HSE06": 0.22, "DD-r²SCAN": 0.22, "HISS": 0.22, "r²SCAN": 0.22}, "part_of_each_relaxation_energy_from_ions_beyond_the_cell_eV": 0.39, "states": [{"charge": 3, "net_spin_μB": 0, "structure_in_HSE06": "One Ir lies between the sites, with 6 O at 2.00 Å and 2 Al at 2.32 Å.", "relaxation_energy_eV": {"HSE06": 1.94, "DD-r²SCAN": 2.03, "HISS": 2.04, "r²SCAN": 1.87}, "phonon_energy_meV": {"HSE06": 68, "DD-r²SCAN": 69, "HISS": 70, "r²SCAN": 66}, "Huang_Rhys_factor": {"HSE06": 26.0, "DD-r²SCAN": 27.0, "HISS": 27.0, "r²SCAN": 26.0}}, {"charge": 2, "net_spin_μB": 1, "structure_in_HSE06": "One Ir lies between the sites, with 6 O at 2.03 to 2.22 Å and 2 Al at 2.29 Å.", "relaxation_energy_eV": {"HSE06": 1.94, "DD-r²SCAN": 2.05, "HISS": 2.05, "r²SCAN": 1.87}, "phonon_energy_meV": {"HSE06": 61, "DD-r²SCAN": 63, "HISS": 63, "r²SCAN": 60}, "Huang_Rhys_factor": {"HSE06": 29.0, "DD-r²SCAN": 30.0, "HISS": 30.0, "r²SCAN": 28.0}}], "electron_capture": {"reaction": "Ir_i(+3) + e⁻ → Ir_i(+2)", "centre": "attractive", "energy_released_eV": {"HSE06": 3.96, "DD-r²SCAN": 5.02, "HISS": 4.61, "r²SCAN": 3.83}, "barrier_rests_on_an_extended_curve_in": "HSE06, DD-r²SCAN, HISS and r²SCAN", "Marcus's_barrier_eV": {"HSE06": 0.53, "DD-r²SCAN": 1.09, "HISS": 0.8, "r²SCAN": 0.51}, "emitted_light_eV": {"HSE06": 2.02, "DD-r²SCAN": 2.97, "HISS": 2.56, "r²SCAN": 1.96}, "its_width_at_0_K_eV": {"HSE06": 0.79}, "absorbed_light_that_frees_the_carrier_eV": {"HSE06": 5.9, "DD-r²SCAN": 7.06, "HISS": 6.65, "r²SCAN": 5.69}, "doubts_on_the_cross_section": "An attractive centre often captures much faster through its hydrogen-like states.", "direct_multiphonon_cross_section_at_300_K_cm²": {"HSE06": 1.7e-17, "DD-r²SCAN": 1.1e-20, "HISS": 9.6e-19, "r²SCAN": 1.3e-16}, "its_range_among_the_hybrids_in_decades": 3.2, "in_HSE06": {"coupling_eV_per_u½Å": 0.16, "coupling_taken_at": "Ir_i(+2)", "Sommerfeld_factor_at_300_K": 30.0, "coefficient_at_300_K_cm³_per_s": 3.1e-10, "cross_section_cm²": {"150 K": 1.8e-17, "450 K": 3.4e-17}, "its_activation_energy_near_300_K_eV": 0.03}}, "hole_capture": {"reaction": "Ir_i(+2) + h⁺ → Ir_i(+3)", "centre": "repulsive", "energy_released_eV": {"HSE06": 4.15, "DD-r²SCAN": 5.12, "HISS": 4.83, "r²SCAN": 3.32}, "Marcus's_barrier_eV": {"HSE06": 0.63, "DD-r²SCAN": 1.16, "HISS": 0.95, "r²SCAN": 0.28}, "emitted_light_eV": {"HSE06": 2.21, "DD-r²SCAN": 3.09, "HISS": 2.79, "r²SCAN": 1.46}, "its_width_at_0_K_eV": {"HSE06": 0.84, "DD-r²SCAN": 0.86, "HISS": 0.87, "r²SCAN": 0.81}, "absorbed_light_that_frees_the_carrier_eV": {"HSE06": 6.09, "DD-r²SCAN": 7.18, "HISS": 6.89, "r²SCAN": 5.19}, "doubts_on_the_cross_section": "The coupling along the line is very weak, as it is where symmetry forbids it, so other vibrations, or a band just past the edge, may carry the capture. The coupling is that of one of several orbitals of nearly the same energy, so the carrier's own may differ. A point charge overstates the repulsion of so heavy or weakly screened a carrier.", "direct_multiphonon_cross_section_at_300_K_cm²": {"HSE06": "under 1e-24", "DD-r²SCAN": "under 1e-24", "HISS": "under 1e-24", "r²SCAN": "under 1e-24"}, "in_HSE06": {"coupling_eV_per_u½Å": 0.0, "coupling_taken_at": "Ir_i(+3)", "Sommerfeld_factor_at_300_K": 5.9e-06}}, "agreement_between_methods": {"the_level_lies": {"in the gap's upper half": "HSE06, DD-r²SCAN and HISS", "in the gap's lower half": "r²SCAN"}, "the_lower_barrier_on_the_curves_is": {"neither, within 0.05 eV or both too high": "HSE06", "the electron's": "DD-r²SCAN and HISS", "the hole's": "r²SCAN"}, "the_electron's_capture_is": {"inverted": "HSE06, DD-r²SCAN, HISS and r²SCAN"}, "the_hole's_capture_is": {"inverted": "HSE06, DD-r²SCAN, HISS and r²SCAN"}, "range_of_λ_among_the_hybrids_as_percent_of_its_mean": 5}, "atoms_in_HSE06": {"orbital_that_takes_the_carrier": "By Löwdin's projections at x = 0.5 and one k-point, which can make like atoms differ, it has 58% on Ir1 (mostly d), 14% on O3 (mostly p) and 14% on O5 (mostly p), and 0% on the half of the atoms that is furthest from the defect.", "bonds_and_near_distances_that_change_most_Å_from_+3_to_+2": ["O3–Ir1 2.003 → 2.220", "O5–Ir1 2.003 → 2.220", "Al4–O3 2.075 → 1.914", "Al3–O5 2.075 → 1.914", "Al2–O6 2.080 → 2.152", "O2–Al1 2.080 → 2.152"], "columns": "atom | place at x = 0, in Å from the defect's middle | move to x = 1, in Å | moments at x = 0 and 1, in μB | Bader charges likewise", "nearest_atoms": ["Ir1 | 0.00 0.00 0.00 | 0.00 0.00 0.00 | 0.00 0.64 | 1.15 0.66", "O1 | 1.68 -0.04 -1.09 | 0.03 -0.01 -0.01 | 0.00 0.00 | -1.51 -1.54", "O2 | 0.87 1.43 1.09 | 0.04 0.03 -0.02 | 0.00 0.01 | -1.51 -1.54", "O3 | 0.81 -1.47 1.09 | 0.06 -0.15 0.15 | 0.00 0.14 | -1.51 -1.60", "O4 | -1.68 0.04 1.09 | -0.03 0.01 0.01 | 0.00 0.00 | -1.51 -1.54", "O5 | -0.81 1.47 -1.09 | -0.06 0.15 -0.15 | 0.00 0.14 | -1.51 -1.60", "O6 | -0.87 -1.43 -1.09 | -0.04 -0.03 0.02 | 0.00 0.01 | -1.51 -1.54", "Al1 | 0.00 0.00 2.32 | 0.03 -0.07 -0.03 | 0.00 0.00 | 2.57 2.56", "Al2 | 0.00 0.00 -2.32 | -0.03 0.07 0.03 | 0.00 0.00 | 2.57 2.56", "Al3 | 0.02 2.81 -2.45 | -0.03 0.01 -0.01 | 0.00 0.01 | 2.59 2.59", "Al4 | -0.02 -2.81 2.45 | 0.03 -0.01 0.01 | 0.00 0.01 | 2.59 2.59"]}, "curves_in_HSE06": {"columns": "x | Q in u½Å | the cell's energy in eV above its own minimum, of Ir_i(+3) | of Ir_i(+2). Brackets mark a point that the curve leaves out, as one charge's electrons are changing their state there or before it, and a dash one that wasn't obtained.", "points": ["-1.06 | -1.95 | 2.632 | –", "-0.81 | -1.48 | 1.426 | –", "-0.55 | -1.01 | 0.623 | –", "-0.29 | -0.52 | 0.159 | (2.102)", "0.00 | 0.00 | 0.000 | 1.544", "0.25 | 0.46 | 0.109 | 0.863", "0.50 | 0.91 | 0.417 | 0.380", "0.75 | 1.37 | 0.901 | 0.094", "1.00 | 1.83 | 1.543 | 0.000", "1.30 | 2.38 | 2.518 | 0.137", "1.64 | 3.00 | 3.816 | 0.597", "1.98 | 3.62 | 5.364 | 1.399", "2.34 | 4.28 | 7.195 | 2.601"]}, "host_crystal": {"primitive_cell_Å": ["-4.7596 0.0000 0.0000", "2.3798 -4.1219 0.0000", "-2.3798 1.3740 4.3321"], "supercell_matrix": [[-2, -3, -1], [0, 2, -1], [3, 0, -1]], "nearest_image_Å": 12.7, "means_over_directions_in_r²SCAN": {"optical_permittivity": 3.1, "static_permittivity": 10.1, "mean_longitudinal_optical_phonon_meV": 108}, "masses_of_one_band_and_valley_in_HSE06": {"electron": {"density_of_states": 0.38, "harmonic_mean": 0.38}, "hole": {"density_of_states": 2.1, "harmonic_mean": 0.9}}}, "notes_on_the_results": {"notes_with_values_in_HSE06_unless_they_name_another_method": ["This Ir_i(+3) lies 0.08 eV above the lowest that was found at that charge, and so is metastable. The level between the two charges' lowest states is at 4.23 eV from the valence band's edge.", "The search for starts, in HSE06 or r²SCAN, met a state a little under its own lowest Ir_i(+3), at this charge or another, in which the host had rearranged further or another defect had formed. That state wasn't taken as a start.", "In DD-r²SCAN, HISS and r²SCAN the carrier changes its orbital on the defect between the minima. The curves keep to one orbital, so barriers beyond that change are less sure."]}, "run_times": ["HSE06 relaxation and search for lower electronic states in our DFT code, 4 runs (191 atoms): 18 to 29 s each on one H100.", "HSE06 in our DFT code: both charges' relaxations, the points of both curves, and the searches for lower electronic states (191 atoms): 167 s on one H100.", "HSE06 relaxation of the perfect supercell, and band edges in the primitive cell, in our DFT code (190 atoms): 22 s on one H200.", "HSE06 electron–phonon couplings with the band edges in our DFT code (191 atoms): 111 s on one H100.", "DD-r²SCAN in our DFT code: both charges' relaxations, the points of both curves, and the searches for lower electronic states (191 atoms): 258 s on one H100.", "DD-r²SCAN relaxation of the perfect supercell, and band edges in the primitive cell, in our DFT code (190 atoms): 15 s on one H100.", "HISS in our DFT code: both charges' relaxations, the points of both curves, and the searches for lower electronic states (191 atoms): 211 s on one H100.", "HISS relaxation of the perfect supercell, and band edges in the primitive cell, in our DFT code (190 atoms): 28 s on one H200.", "r²SCAN in our DFT code: both charges' relaxations, the points of both curves, and the searches for lower electronic states (191 atoms): 729 s on 32 vCPUs (AMD EPYC 9755).", "r²SCAN relaxation of the perfect supercell, and band edges in the primitive cell, in our DFT code (190 atoms): 20 s on 32 vCPUs (Intel Xeon)."]}